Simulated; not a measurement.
{"formula": "GaTe", "space_group": "C2/m", "property": "the electronic and static permittivities, Born charges and optical vibrations at Γ", "method": {"name": "the dielectric response, starting from the crystal as relaxed in r²SCAN+rVV10", "program": "our DFT code", "run_in": "r²SCAN+rVV10", "as_run": ["Our DFT code calculated the response to a field by perturbation theory in r²SCAN, and the vibrations at Γ from displacements in r²SCAN+rVV10, for the relaxed crystal."], "by_quantity": ["birefringence: r²SCAN, of the electrons alone, at long wavelengths; in size", "electronic permittivity: r²SCAN", "refractive index: r²SCAN, of the electrons alone, at long wavelengths"], "in_general": "Perturbation theory gives the electronic permittivity and, except in most magnets, the Born charges. Where it can't take the ground state's functional, another stands in. Harmonic vibrations give the ions' part. Against measurements, r²SCAN's electronic permittivity was typically 5% off (HSE06's 2%), at worst 31% high or 66% low, and the top frequency 3%. Across 120 crystals, r²SCAN's static permittivity was typically 4% off below 20, and 21% above. Our DFT code gives the electrons' response and force constants. A repeat uses VASP. Our own scripts take slopes where runs give only forces or Berry phases, impose symmetry and sum rules, find the modes, and apply Gonze and Lee's formulas.", "caveats": ["In our tests r²SCAN's ε∞ was 7% above measurement in GaAs, but 29% in Cu₂O, whose band edge has d states."]}, "notes": ["Our DFT code calculated the response to a field by perturbation theory in r²SCAN, and the vibrations at Γ from displacements in r²SCAN+rVV10, for the relaxed crystal."], "caution": "Some of these results are doubtful; see the notes after them.", "values": {"electronic_permittivity": "8.66 (in r²SCAN)", "static_permittivity": 10.7, "refractive_index": "2.943 (in r²SCAN)", "birefringence": "0.359 (in r²SCAN)", "lowest_optical_vibration_at_Γ_in_cm⁻¹": 41, "highest_vibration_at_Γ_without_the_longitudinal_shift_in_cm⁻¹": 285, "highest_vibration_at_Γ_with_the_longitudinal_shift_in_cm⁻¹": 285}, "structure": {"cell": {"a": 17.595, "b": 4.084, "c": 10.542, "beta": 105.27}, "sites": [["Ga", "4i", 0.0629, 0, 0.0825], ["Ga", "4i", 0.2604, 0, 0.6987], ["Ga", "4i", 0.3623, 0, 0.5829], ["Te", "4i", 0.0409, 0, 0.3254], ["Te", "4i", 0.3395, 0, 0.3248], ["Te", "4i", 0.345, 0, 0.9481]], "relaxed_in": "r²SCAN+rVV10", "starting_structure": "a measured one from the Crystallography Open Database"}, "notes_on_the_results": {"notes": ["Electronic permittivity ε∞, with the ions held: 9.39 along b, and from 7.32 to 9.27 in the plane of a and c, with a mean of 8.66. Well below the gap and above the vibrations, the mean gives a refractive index of 2.943, and the birefringence is 0.359. Light that passes straight through the layers has indices of 3.045 and 3.064, which differ by 0.019. In r²SCAN, whose gaps are usually too narrow, the least direct gap is only 1.33 eV, so the index and the figures that follow from it may be too large. In our tests r²SCAN's ε∞ was 7% above measurement in GaAs, but 29% in Cu₂O, whose band edge has d states.", "Born charges in e, as means over directions: Ga1 +1.70 (principal values +0.92, +2.05 and +2.11), Ga2 +1.71 (principal values +0.67, +2.12 and +2.33), Ga3 +1.68 (principal values +0.69, +2.17 and +2.18), Te1 −1.71 (principal values −2.24, −2.06 and −0.84), Te2 −1.60 (principal values −2.24, −1.86 and −0.69), Te3 −1.78 (principal values −2.39, −2.15 and −0.79).", "Static permittivity, with the ions free and the cell held: 12.2 along b, and from 7.66 to 12.3 in the plane of a and c, with a mean of 10.7. For a field straight across the layers it is 7.67. Of the 2.06 that the ions add to the mean, 0.82 comes from the vibration at 176 cm⁻¹ (kinetic energy 64% Ga and 36% Te), 0.49 from that at 143 cm⁻¹ (51% Te and 49% Ga) and 0.31 from that at 197 cm⁻¹ (71% Ga and 29% Te). The polar vibrations' mean frequency, weighted by what each adds and taken over inverse squares, is 167 cm⁻¹. That leaves out those under 116 cm⁻¹, which together add only 0.07.", "Optical vibrations at Γ, without the longitudinal shift, run from 41 to 285 cm⁻¹, and number 33. The lowest one's kinetic energy is 64% Te and 36% Ga, and the highest one's 94% Ga. With the field that a long polar wave brings, the polar vibrations reach 277 cm⁻¹ at most, so the highest frequency is still the 285 of one that isn't polar."], "on_the_method": {"caveats": ["In r²SCAN, whose gaps are usually too narrow, the least direct gap is only 1.33 eV, so the index and the figures that follow from it may be too large."]}}, "run_times": {"this_calculation": ["Our DFT code, r²SCAN+rVV10 finite-difference Γ-point phonons with their ground state (12 atoms, 60 k-points): 9.6 min on 16 vCPUs (Intel Xeon).", "Our DFT code, r²SCAN DFPT permittivity and Born charges with their ground state (12 atoms, 60 k-points, 576-point k-mesh for the field's response in a reduced basis): 11 min on 16 vCPUs (Intel Xeon).", "Together these used 5.6 vCPU-hours."]}}